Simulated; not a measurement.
{"formula": "LuTiO3I", "space_group": "C2/m", "property": "refractive index and optical absorption", "method": {"name": "r²SCAN+rVV10 by independent particles, moved to HSE06's gap, without excitons, local fields, phonons or spin–orbit coupling", "program": "dft", "known_error": "In our tests on 54 crystals with direct gaps over 1.2 eV, it missed the refractive index measured below the gap by 3% on average, while Abbe numbers were about a quarter too high, and absorption near the edge was often only half the measured."}, "notes": ["Local fields would lower the index and the absorption most for light polarised perpendicular to its layers. In our tests on four layered semiconductors, that index less the one within the layers was 0.2 to 0.6 too high, so a large birefringence may be half the real one, and a small one many times too small or of the wrong sign. If p, d or f levels of I form a band edge, spin–orbit coupling mixes them, which can brighten a weak or forbidden transition, though not one that parity forbids, and can shrink the spread between polarisations.", "r²SCAN puts lutetium's filled 4f level too high, so it may form the valence top here or mix into it, where a real crystal's doesn't.", "The onsets share the error of HSE06's gap. In our tests on 25 oxides of early transition metals to which it gave 2 to 4 eV, HSE06 missed the measured gap, mostly an edge of absorption, by 0.4 eV on average, and was usually too wide.", "Coordinates of k are in the reciprocal axes of the conventional cell.", "The remaining notes are on the crystal's structure and ground state.", "The gap in r²SCAN+rVV10 is typically 20 to 30% too narrow, by our tests.", "With spin–orbit coupling a gap in r²SCAN+rVV10 is usually too narrow, so it needn't be nearer the real one than the gap without."], "caution": "Some of these results are doubtful; see the notes after them.", "values": {"refractive_index_at_long_wavelengths": 2.1, "electronic_permittivity": 4.41, "refractive_index_at_589_nm": 2.17, "refractive_index_at_589_nm_by_polarisation": {"at 30° from c": 2.11, "along b": 2.16, "at 17° from a": 2.23}, "birefringence_at_long_wavelengths": 0.101, "birefringence_at_589_nm": 0.113, "abbe_number": 22, "onset_of_direct_absorption_at_1_per_μm_eV": 3.26, "onset_above_band_gap_eV": 0.42, "onset_of_direct_absorption_at_10_per_μm_eV": 4.7, "direct_absorption_at_589_nm_per_μm": 0, "efficiency_of_an_ideal_solar_cell_0.5_μm_thick_by_direct_absorption_percent": 2.7}, "structure": {"cell": {"a": 9.49, "b": 3.897, "c": 12.275, "beta": 103}, "sites": [["Lu", "4i", 0.2585, 0, 0.2298], ["Ti", "4i", 0.1255, 0, 0.9445], ["O", "4i", 0.0717, 0, 0.0989], ["O", "4i", 0.1732, 0, 0.8066], ["O", "4i", 0.3303, 0, 0.0517], ["I", "4i", 0.3989, 0, 0.6344]], "relaxed_in": "r²SCAN+rVV10", "starting_structure": "a calculated one, made by putting other elements into a structure from the Materials Project or the Crystallography Open Database and relaxing it with the learned potential PET-OMat"}, "ground_state": {"method": "r²SCAN+rVV10", "program": "dft", "energy_above_hull_meV_per_atom": 19, "magnetic_order": "none"}, "notes_on_the_results": {"notes": ["Every transition is moved up by 0.88 eV, which makes the least direct gap 2.91 eV, as in HSE06. The band gap in HSE06 is 2.83 eV, and without phonons nothing is absorbed between the two.", "The transition across r²SCAN+rVV10's least direct gap, at a point near k = (0.5, 0, −0.22), is weak: its Kane energy 2|p|²/m is 0.04 eV, as a mean over polarisations. No transition at that point up to 3.0 eV higher has a mean Kane energy of 1 eV.", "Direct absorption that is under 1 per μm, but can still matter in a thick piece, begins at the least direct gap of 2.91 eV.", "Some polarisation reaches 1 per μm at 2.91 eV, and at 4.03 eV all of them do, a spread of 1.12 eV. The first polarisation lies at 27° from c and the last at 32° from a, 82° apart. In between, the strongest absorption falls back to 0.87 per μm, at 3.02 eV.", "Up to 10 eV, the mean ε₂, smoothed by 0.1 eV, has peaks of 6.4 at 6.8 eV and 6.9 at 8.5 eV.", "Sunlight (AM1.5G) offers 2.9 mA/cm² above the band gap of 2.83 eV, of which a film 500 nm thick on a mirror, with no reflection at its front, absorbs 1.2 by direct transitions. With only the radiative loss of a perfect absorber with that gap, a film's efficiency would be 2.7%.", "Spin–orbit coupling, which is left out, narrows the least direct gap by 0.12 eV, and may move the onsets by as much."]}, "run_times": {"this_property": ["HSE06 single point with band energies (12 atoms, 54 k-points, bands at 3 k-points): 52 s on 16 vCPUs (Intel Xeon).", "r²SCAN+rVV10 single point with independent-particle optics (12 atoms, 80 k-points, 40-point k-mesh for the optics, 136 bands, k·p interpolation between the k-points): 1.8 min on 4 vCPUs (Intel Xeon).", "r²SCAN+rVV10 single point with independent-particle optics (12 atoms, 80 k-points, 1 k-point for the optics, 40 empty bands): 62 s on 4 vCPUs (Intel Xeon).", "Together these used 25 vCPU-minutes."]}}